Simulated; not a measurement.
{"film": "amorphous In–Ga–Zn oxide (In:Ga:Zn = 1:3:6)", "defect": "none", "method": "Plane-wave PAW DFT in VASP 6.6.1, with the potentials In_d, Ga_d_GW, Zn, O and H, at 450 eV, in a periodic amorphous cell of about 72 metal atoms, made self-consistent at the one k-point (¼, ¼, ¼). Each run begins with a rough one in PBEsol, which in a charged cell gives a BRMIX warning, as it starts from neutral atoms. Every run is a single point at a structure that r²SCAN relaxed in our DFT code, in a cell that a learned potential had quenched. r²SCAN and LAK are meta-GGAs, and HSE06 is a screened hybrid. A quadrupole coupling, as NMR sees it, is C_Q = eQV_zz/h, where V_zz is the largest principal value in size of the electric field gradient at the nucleus, with the atoms at rest and no spin. η is that tensor's asymmetry, from 0 to 1, and near 1 the sign of C_Q means little. Q is 2.85783 for ²H, −25.58 for ¹⁷O, 772 for ¹¹⁵In, 107 for ⁷¹Ga and 122 for ⁶⁷Zn, in mb (Pyykkö, Mol. Phys. 116, 1328, 2018), the last good to 8%. The cores are frozen, so their polarisation is left out. Semicore r²SCAN frees the s and p shells under the metals' d shells, with their _sv_GW potentials at 520 eV. In, Ga and Zn count as bonded to O within 2.65, 2.35 and 2.5 Å, and to H within 2.45, 2.2 and 2.25, and H to O within 1.3.", "film's_making": "The film is modelled by 8 cubic, periodic and stoichiometric cells of 154 atoms, with no surface and no hydrogen of their own. A learned potential cooled each from a melt, at 10 K/ps from 1,900 to 700 K, at no pressure. r²SCAN relaxed the cells to zero pressure, though a cube keeps a shear stress of about 1 GPa, and aged them: it put a vacancy (neutral, and +2) or a proton at each O, or a hydride beside each metal atom, relaxed, undid that and relaxed again, and kept any form that was over 0.04 eV lower with no O–O or metal–metal bond. A wider search can still find lower ones. A sputtered or ALD film isn't made so, and its structure may differ.", "known_errors": "Against PySCF's r²SCAN with all electrons in 11 small molecules, the gradients at In, Ga and Zn were on average 10 to 12% too small with the usual potentials, and 2 to 4% with semicore ones, which free the next s and p shells. With either they were about 4% too small at O, and 3% too large at H. In four cells of amorphous InGaZnO₄, semicore potentials raised In's by 10%, Ga's by 9% and Zn's by 4%. No value here is corrected for that. In five defects' cells with the usual potentials, a cutoff of 600 eV or four k-points moved an element's in r²SCAN by under 1% on average. No larger cell was tried, and no second code has repeated a film.", "lab_check": "Against seven measured couplings of Zn, Ga and O in crystalline oxides and hydroxides, r²SCAN's median miss was 20%, which misses our bar of 15%, LAK's 20% and HSE06's 18%. r²SCAN's were 20 to 26% too small at three Ga, 43% at the one Zn, and up to 17% too large at three O. With semicore potentials, which we tried afterwards, its median miss was 18%. We found none at In or H, or in a film.", "series": "Quadrupole couplings: perfect cells of amorphous In–Ga–Zn oxide (In:Ga:Zn = 1:3:6)", "cell": {"name": "cell 4", "atoms": "In7 Ga21 Zn42 O84", "side_Å": 12.47, "film's_density_g/cm³": 5.44}, "¹¹⁵In": {"columns": "the atom (and its neighbours), its shortest and longest bonds in Å, C_Q in MHz in r²SCAN, LAK, HSE06 and semicore r²SCAN, and η in r²SCAN", "rows": ["0 (6 O) 2.03 2.49 356 354 377 -389 0.99", "1 (6 O) 2.11 2.36 164 164 174 173 0.43", "2 (5 O) 2.05 2.31 319 314 334 354 0.81", "3 (6 O) 2.03 2.50 -378 -375 -397 -398 0.84", "4 (6 O) 2.13 2.30 182 180 191 189 0.89", "5 (5 O) 2.06 2.19 200 197 213 222 0.89", "6 (5 O) 2.04 2.25 242 239 257 276 0.70"], "mean_size_of_C_Q_MHz": {"all": {"r²SCAN": 263, "LAK": 260, "HSE06": 278, "semicore r²SCAN": 286}, "the 3 with 5 O": {"r²SCAN": 254, "LAK": 250, "HSE06": 268, "semicore r²SCAN": 284}, "the 4 with 6 O": {"r²SCAN": 270, "LAK": 268, "HSE06": 285, "semicore r²SCAN": 287}}}, "⁷¹Ga": {"columns": "the atom (and its neighbours), its shortest and longest bonds in Å, C_Q in MHz in r²SCAN, LAK, HSE06 and semicore r²SCAN, and η in r²SCAN", "rows": ["7 (5 O) 1.83 2.08 -9.5 -9.6 -9.9 -9.6 0.54", "8 (4 O) 1.81 1.95 24.6 24.7 25.9 26.8 0.28", "9 (4 O) 1.80 1.90 -14.0 -13.9 -14.7 -15.2 0.61", "10 (4 O) 1.83 1.90 17.6 17.6 18.3 19.4 0.47", "11 (4 O) 1.84 1.89 -7.8 -7.8 -8.2 -8.3 0.80", "12 (4 O) 1.81 1.92 -23.9 -24.0 -24.8 -26.3 0.94", "13 (4 O) 1.83 1.86 18.0 17.8 18.5 20.0 0.43", "14 (5 O) 1.82 2.05 -16.6 -16.7 -17.2 -17.8 0.89", "15 (4 O) 1.86 1.88 -8.4 -8.4 -8.6 -9.0 0.52", "16 (4 O) 1.81 1.92 18.7 18.7 19.6 20.8 0.92", "17 (4 O) 1.85 1.90 22.8 22.7 23.3 25.2 0.16", "18 (4 O) 1.81 1.91 19.6 19.8 20.4 21.4 0.86", "19 (4 O) 1.81 1.90 -14.3 -14.4 -15.1 -15.6 0.37", "20 (4 O) 1.84 1.87 -8.7 -8.9 -9.3 -10.2 0.60", "21 (4 O) 1.81 1.87 6.5 6.5 6.8 7.0 0.42", "22 (4 O) 1.79 1.91 -18.1 -18.2 -19.0 -19.8 0.21", "23 (5 O) 1.83 2.05 16.4 -16.5 17.1 17.6 0.99", "24 (5 O) 1.87 2.06 15.4 15.5 15.9 16.2 0.27", "25 (4 O) 1.83 1.92 -11.0 -10.9 -11.3 -11.5 0.55", "26 (5 O) 1.82 2.06 -11.0 -11.1 -11.5 -11.9 0.36", "27 (4 O) 1.77 1.90 -15.6 -15.5 -16.2 -16.8 0.27"], "mean_size_of_C_Q_MHz": {"all": {"r²SCAN": 15.2, "LAK": 15.2, "HSE06": 15.8, "semicore r²SCAN": 16.5}, "the 16 with 4 O": {"r²SCAN": 15.6, "LAK": 15.6, "HSE06": 16.2, "semicore r²SCAN": 17.1}, "the 5 with 5 O": {"r²SCAN": 13.8, "LAK": 13.9, "HSE06": 14.3, "semicore r²SCAN": 14.6}}}, "⁶⁷Zn": {"columns": "the atom (and its neighbours), its shortest and longest bonds in Å, C_Q in MHz in r²SCAN, LAK, HSE06 and semicore r²SCAN, and η in r²SCAN", "rows": ["28 (4 O) 1.97 1.99 -9.6 -9.8 -10.0 -10.1 0.29", "29 (3 O) 1.86 1.90 57.5 58.5 58.0 59.2 0.05", "30 (4 O) 1.91 2.05 12.7 12.9 13.2 13.7 0.75", "31 (4 O) 1.90 1.99 -13.7 -13.9 -14.3 -13.3 0.70", "32 (4 O) 1.89 2.17 36.8 37.2 37.3 37.2 0.29", "33 (4 O) 1.92 2.01 -16.3 -16.5 -17.1 -15.1 0.52", "34 (4 O) 1.94 2.09 16.5 16.8 16.7 17.0 0.48", "35 (5 O) 1.96 2.19 21.7 22.1 22.0 22.2 0.45", "36 (4 O) 1.88 2.02 13.9 14.2 14.3 13.8 0.41", "37 (4 O) 1.87 2.02 -15.4 -15.6 -15.9 15.7 0.93", "38 (4 O) 1.92 2.13 37.4 38.2 37.8 38.8 0.46", "39 (4 O) 1.93 2.22 36.7 37.4 37.1 38.7 0.52", "40 (4 O) 1.94 2.05 17.2 17.4 17.5 18.2 0.55", "41 (4 O) 1.92 2.03 15.8 16.1 16.3 16.3 0.81", "42 (4 O) 1.92 2.00 13.9 14.2 14.3 13.6 0.77", "43 (5 O) 2.01 2.16 14.2 14.5 14.2 14.3 0.43", "44 (4 O) 1.89 2.01 -18.8 -18.9 -19.5 -19.4 0.53", "45 (5 O) 1.92 2.47 -19.3 -19.6 -20.0 -19.6 0.83", "46 (4 O) 1.92 2.07 18.9 19.1 19.1 20.2 0.79", "47 (4 O) 1.91 2.01 -18.7 -18.9 -19.5 -18.2 0.38", "48 (4 O) 1.92 2.15 25.0 25.5 25.5 26.1 0.67", "49 (4 O) 1.86 2.46 -38.6 -39.0 -40.6 -41.2 0.70", "50 (6 O) 2.00 2.48 -16.9 -17.3 -17.4 -18.6 0.57", "51 (5 O) 2.01 2.16 16.7 17.2 16.7 17.1 0.83", "52 (4 O) 1.91 2.03 23.6 24.0 23.9 24.7 0.65", "53 (4 O) 1.90 2.07 21.1 21.5 21.6 20.9 0.94", "54 (4 O) 1.94 2.11 22.1 22.5 22.4 22.9 0.35", "55 (5 O) 1.98 2.47 -13.5 -13.7 -14.0 -14.4 0.31", "56 (4 O) 1.91 2.05 34.1 34.6 34.4 35.4 0.18", "57 (4 O) 1.97 2.11 43.1 44.1 43.4 45.0 0.03", "58 (4 O) 1.93 2.00 8.6 8.8 8.7 8.5 0.55", "59 (4 O) 1.93 2.08 18.8 19.2 19.3 19.3 0.15", "60 (5 O) 1.97 2.43 19.0 19.6 19.5 19.9 0.53", "61 (4 O) 1.87 2.11 -29.8 -30.0 -31.7 -31.1 0.40", "62 (4 O) 1.95 2.13 -22.3 -22.8 -23.3 -23.2 0.49", "63 (5 O) 1.91 2.34 -27.7 -28.1 -28.9 -27.7 0.87", "64 (4 O) 1.83 2.10 -27.6 -27.8 -29.1 -27.8 0.56", "65 (4 O) 1.93 2.07 16.0 16.2 16.4 15.7 0.45", "66 (4 O) 1.91 2.11 35.9 36.7 36.1 37.7 0.43", "67 (4 O) 1.89 2.00 -26.3 -26.6 -27.6 -27.9 0.52", "68 (4 O) 1.93 2.02 19.9 20.3 20.5 19.9 0.74", "69 (4 O) 1.90 2.14 26.9 27.4 27.4 28.0 0.82"], "mean_size_of_C_Q_MHz": {"all": {"r²SCAN": 22.8, "LAK": 23.2, "HSE06": 23.4, "semicore r²SCAN": 23.5}, "the 33 with 4 O": {"r²SCAN": 22.8, "LAK": 23.2, "HSE06": 23.4, "semicore r²SCAN": 23.5}, "the 7 with 5 O": {"r²SCAN": 18.9, "LAK": 19.3, "HSE06": 19.3, "semicore r²SCAN": 19.3}}}, "¹⁷O": {"columns": "the atom (and its neighbours), its shortest and longest bonds in Å, C_Q in MHz in r²SCAN, LAK, HSE06 and semicore r²SCAN, and η in r²SCAN", "rows": ["70 (GaZn2) 1.82 1.94 4.67 4.39 4.81 4.68 0.28", "71 (InZn3) 2.01 2.33 4.47 3.98 4.72 4.47 0.49", "72 (InGaZn2) 1.86 2.36 1.79 1.68 1.87 1.80 0.90", "73 (GaZn3) 1.87 2.11 -3.26 -3.07 -3.37 -3.26 0.43", "74 (GaZn2) 1.81 1.96 4.78 4.32 5.00 4.78 0.62", "75 (Ga2Zn) 1.84 2.00 -5.51 -5.26 -5.71 -5.53 0.93", "76 (GaZn2) 1.83 1.98 5.79 5.36 5.95 5.79 0.64", "77 (Ga2Zn) 1.84 1.92 4.53 -4.20 4.72 4.55 0.98", "78 (InZn2) 1.91 2.07 4.71 4.38 4.90 4.71 0.89", "79 (GaZn3) 1.91 2.11 -2.79 -2.65 -2.86 -2.78 0.75", "80 (InGaZn) 1.85 2.30 4.18 3.92 4.33 4.18 0.60", "81 (InGa2Zn) 1.86 2.46 2.61 2.34 2.73 2.61 0.28", "82 (Zn4) 1.91 2.09 0.99 0.99 0.97 0.97 0.15", "83 (GaZn2) 1.83 1.97 6.33 5.85 6.49 6.33 0.40", "84 (InGaZn2) 2.01 2.21 -2.26 -2.17 -2.37 -2.26 0.76", "85 (Zn4) 1.94 2.02 -2.21 -2.12 -2.23 -2.20 0.74", "86 (GaZn3) 1.88 2.17 3.46 3.30 3.54 3.45 0.52", "87 (InZn2) 1.92 2.04 3.70 3.39 3.87 3.70 0.26", "88 (GaZn3) 1.84 2.11 -3.45 -3.20 -3.62 -3.46 0.36", "89 (InGaZn2) 1.93 2.12 -1.71 -1.61 -1.78 -1.71 0.38", "90 (Ga2Zn2) 1.99 2.05 3.59 3.38 3.73 3.58 0.49", "91 (In2GaZn) 1.95 2.24 2.34 2.22 2.49 2.35 0.68", "92 (InGaZn) 1.83 2.09 5.37 4.98 5.60 5.37 0.22", "93 (Ga2Zn) 1.81 1.99 5.15 4.82 5.33 5.16 0.58", "94 (Ga2Zn2) 1.90 2.12 2.21 2.09 2.27 2.20 0.93", "95 (GaZn2) 1.81 2.01 -4.88 -4.62 -5.06 -4.89 0.92", "96 (Ga2Zn) 1.77 1.91 4.86 4.57 5.02 4.88 0.79", "97 (InZn2) 1.95 2.03 6.03 5.75 6.22 6.02 0.28", "98 (InGaZn2) 1.92 2.22 -2.46 -2.29 -2.54 -2.46 0.34", "99 (Ga2Zn2) 1.85 2.16 -3.57 -3.37 -3.75 -3.59 0.90", "100 (InGaZn) 1.83 2.09 4.55 4.16 4.79 4.57 0.19", "101 (Ga2Zn) 1.85 1.90 4.65 4.45 4.72 4.66 0.64", "102 (In2Zn) 1.97 2.15 -2.85 -2.70 -2.97 -2.83 0.63", "103 (In2GaZn) 1.87 2.50 -3.53 -3.43 -3.64 -3.54 0.45", "104 (Zn4) 1.88 2.00 -2.26 -2.11 -2.34 -2.26 0.15", "105 (InGaZn2) 1.90 2.47 1.64 1.52 1.70 1.64 0.87", "106 (In2GaZn) 1.89 2.48 -2.36 -2.33 -2.40 -2.37 0.47", "107 (GaZn3) 1.97 2.05 1.48 1.41 1.54 1.48 0.19", "108 (InGa2Zn) 1.87 2.42 2.46 2.42 2.49 2.47 0.45", "109 (Ga3) 1.89 1.91 5.76 5.43 5.91 5.78 0.17", "110 (In2Zn2) 2.01 2.25 -1.48 -1.44 -1.51 -1.47 0.40", "111 (GaZn2) 1.80 1.93 4.96 4.68 5.10 4.96 0.61", "112 (InGaZn2) 1.89 2.48 -4.22 -4.03 -4.40 -4.22 0.92", "113 (GaZn3) 1.86 2.46 -3.02 -2.83 -3.19 -3.03 0.75", "114 (Ga2Zn2) 1.83 2.43 3.72 3.54 3.83 3.72 0.73", "115 (InGaZn) 1.82 2.03 6.22 5.84 6.44 6.23 0.39", "116 (Ga2Zn) 1.82 1.95 5.65 5.25 5.86 5.67 0.08", "117 (GaZn3) 1.90 2.09 -1.97 -1.95 -2.03 -1.98 0.74", "118 (Zn4) 1.93 2.15 2.04 -1.90 2.12 2.04 0.98", "119 (GaZn3) 1.87 2.13 0.78 -0.60 0.91 0.80 0.76", "120 (GaZn3) 1.85 2.13 1.86 1.72 1.98 1.85 0.77", "121 (Ga2Zn) 1.81 2.03 5.75 5.43 5.91 5.77 0.78", "122 (GaZn3) 1.90 2.22 -2.68 -2.53 -2.80 -2.68 0.67", "123 (InZn2) 1.89 2.05 -3.72 -3.37 -3.97 -3.72 1.00", "124 (GaZn2) 1.83 1.92 -4.46 -4.15 -4.65 -4.48 0.55", "125 (GaZn2) 1.81 1.89 4.98 4.64 5.18 4.99 0.59", "126 (GaZn2) 1.86 1.96 4.08 3.88 4.20 4.08 0.16", "127 (InGaZn2) 1.81 2.49 -2.07 -2.06 -2.14 -2.08 0.47", "128 (Ga2Zn2) 1.83 2.47 3.45 3.28 3.60 3.47 0.66", "129 (GaZn3) 1.86 2.47 2.88 2.63 2.98 2.88 0.85", "130 (Ga2Zn2) 1.90 2.21 4.19 3.95 4.36 4.21 0.67", "131 (InZn3) 1.90 2.15 -3.11 -2.94 -3.26 -3.10 0.49", "132 (Ga2Zn2) 1.92 2.01 2.92 2.79 3.02 2.92 0.34", "133 (InGaZn) 1.82 2.09 4.86 4.49 5.12 4.87 0.48", "134 (InGaZn2) 1.93 2.15 -2.88 -2.74 -3.03 -2.86 0.28", "135 (GaZn3) 1.90 2.02 -2.49 -2.38 -2.54 -2.49 0.50", "136 (InGaZn2) 1.87 2.22 2.15 2.09 2.17 2.15 0.08", "137 (GaZn3) 1.87 2.03 -1.28 -1.22 -1.38 -1.31 0.29", "138 (Zn4) 1.92 2.14 -1.35 -1.30 -1.39 -1.35 0.56", "139 (GaZn3) 1.95 2.09 4.59 4.32 4.72 4.59 0.21", "140 (InGaZn2) 1.86 2.19 3.56 3.35 3.73 3.56 0.43", "141 (Zn4) 1.90 2.03 -2.45 -2.35 -2.52 -2.45 0.65", "142 (GaZn2) 1.79 1.93 -4.59 -4.36 -4.76 -4.59 0.97", "143 (InGa2) 1.82 2.13 4.79 4.46 5.01 4.79 0.87", "144 (GaZn2) 1.81 1.94 4.03 3.78 4.18 4.03 0.68", "145 (InZn3) 1.93 2.19 -1.81 -1.72 -1.92 -1.81 0.79", "146 (In2Zn2) 1.95 2.22 1.99 1.91 2.10 1.98 0.42", "147 (GaZn2) 1.83 2.07 -4.04 -3.80 -4.23 -4.06 0.88", "148 (Ga2Zn2) 1.85 2.43 3.53 3.44 3.62 3.54 0.77", "149 (GaZn3) 1.90 2.10 3.01 2.86 3.10 3.01 0.70", "150 (InGaZn2) 1.81 2.34 -3.65 -3.43 -3.87 -3.67 0.56", "151 (Ga2Zn) 1.86 1.98 5.00 4.74 5.10 5.01 0.18", "152 (InZn3) 1.92 2.13 -3.24 -3.02 -3.41 -3.22 0.19", "153 (Ga2Zn2) 1.88 2.05 2.53 2.44 2.62 2.54 0.69"], "mean_size_of_C_Q_MHz": {"all": {"r²SCAN": 3.49, "LAK": 3.28, "HSE06": 3.62, "semicore r²SCAN": 3.49}, "the 32 with 3 metals": {"r²SCAN": 4.86, "LAK": 4.54, "HSE06": 5.03, "semicore r²SCAN": 4.86}, "the 52 with 4 metals": {"r²SCAN": 2.65, "LAK": 2.51, "HSE06": 2.75, "semicore r²SCAN": 2.65}}}, "run_times": ["r²SCAN ground state, with core levels and field gradients, in VASP (154 atoms): 477 s on 16 vCPUs (Intel Xeon).", "LAK ground state, with core levels and field gradients, in VASP (154 atoms): 521 s on 16 vCPUs (Intel Xeon).", "HSE06 ground state, with core levels and field gradients, in VASP (154 atoms): 2,568 s on 16 vCPUs (Intel Xeon).", "semicore r²SCAN ground state, with core levels and field gradients, in VASP (154 atoms): 2,496 s on 16 vCPUs (Intel Xeon)."]}